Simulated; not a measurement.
{"formula": "Pd3VTe4", "space_group": "R3m", "property": "plasma frequency and Fermi velocity", "method": {"name": "r²SCAN+rVV10", "program": "The DFT code and BoltzTraP2 26.3.1", "known_error": "In our tests on 28 metals, its plasma frequencies missed the measured ones by 13% in the median and were mostly too high, most of all in the magnets Fe and FeSn, at 1.7 and 2.6 times the measured."}, "notes": ["BoltzTraP2 interpolated the bands from 146 irreducible k-points. The sums over the Fermi surface are at 300 K, without spin–orbit coupling. The plasma frequency is Drude's, unscreened. All electrons are taken to have one mean free path λ, which isn't calculated. Correlations that make electrons heavier are left out."], "structure": {"cell": {"a": 7.933, "c": 11.665}, "sites": [["Pd", "9b", 0.1528, 0.8472, 0], ["V", "3a", 0, 0, 0.186], ["Te", "3a", 0, 0, 0.4065], ["Te", "9b", 0.1573, 0.8427, 0.7762]], "relaxed_in": "r²SCAN+rVV10", "starting_structure": "a calculated one from the Alexandria database"}, "values": {"plasma_frequency_eV": 2.57, "rms_fermi_velocity_1e5_m_per_s": 4.0, "resistivity_times_mean_free_path_1e-16_ohm_m2": 31.5, "lowest_plasma_frequency_eV": 2.11, "highest_plasma_frequency_eV": 2.78, "resistivity_times_mean_free_path_along_best_axis_1e-16_ohm_m2": 26.6, "resistivity_times_mean_free_path_along_worst_axis_1e-16_ohm_m2": 49.9}, "ground_state": {"method": "r²SCAN+rVV10", "program": "dft", "energy_above_hull_meV_per_atom": 138, "magnetic_order": "none"}, "notes_on_the_results": {"notes": ["The plasma frequency is 2.78 eV in the ab plane and 2.11 along c, with a root mean square of 2.57. On their own k-mesh, these sums have 0.42 states per eV and atom at the Fermi level.", "The resistivity times λ is 26.6 × 10⁻¹⁶ Ω m² in the ab plane and 49.9 along c, with a harmonic mean of 31.5."]}, "run_times": {"this_property": ["r²SCAN+rVV10 single point with band energies (8 atoms, 200 k-points, bands at 50 k-points): 25 s on 4 vCPUs (AMD EPYC).", "r²SCAN+rVV10 single point with band energies, 2 runs (8 atoms, 200 k-points): 12 s (bands at 146 k-points) and 56 s (bands at 320 k-points) on 16 vCPUs.", "BoltzTraP2, band interpolation and Boltzmann transport, 2 runs (8 atoms, 3 bands): 3 s (50 irreducible k-points) and 3 s (146 irreducible k-points) on 4 vCPUs (AMD EPYC).", "Together these used 20 vCPU-minutes."]}}